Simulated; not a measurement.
{"formula": "BaI2", "space_group": "Pnma", "property": "effective masses", "method": {"name": "r²SCAN+rVV10 without spin–orbit coupling or phonons, as the bare bands' conductivity masses, averaged over each edge's carriers at 300 K", "program": "The DFT code and BoltzTraP2 26.3.1", "known_error": "In our tests against HSE06 with spin–orbit coupling, r²SCAN's mean masses were 8% off for the electrons of 12 semiconductors and 13% off for the holes of nine, which were mostly too light."}, "notes": ["A carrier's mass is the harmonic mean over directions.", "The distance to the next band is the least at one k-point, among the states within 0.1 eV of the edge.", "Spin–orbit coupling on its heavy atoms can change the masses markedly.", "The remaining notes are on the crystal's structure and ground state.", "The gap of a halide in r²SCAN+rVV10 is typically 25 to 35% too narrow, by our tests.", "With spin–orbit coupling a gap in r²SCAN+rVV10 is usually too narrow, so it needn't be nearer the real one than the gap without."], "values": {"electron_mass_mₑ": 0.57, "electron_masses_by_direction_mₑ": {"along c": 0.53, "along a": 0.54, "along b": 0.67}, "electron_density_of_states_mass_mₑ": 0.56, "effective_density_of_conduction_states_at_300_K_per_cm3": 1.1e+19, "conduction_bottom_at": "Γ", "distance_to_the_next_conduction_band_eV": 0.44, "hole_mass_mₑ": 1.6, "hole_masses_by_direction_mₑ": {"along b": 1.3, "along a": 1.3, "along c": 3.3}, "hole_density_of_states_mass_mₑ": 4.7, "effective_density_of_valence_states_at_300_K_per_cm3": 2.6e+20, "valence_top_at": "Γ", "distance_to_the_next_valence_band_eV": 0.0}, "structure": {"cell": {"a": 8.886, "b": 5.272, "c": 10.692}, "sites": [["Ba", "4c", 0.2493, 0.25, 0.1213], ["I", "4c", 0.027, 0.25, 0.8316], ["I", "4c", 0.1439, 0.25, 0.431]], "relaxed_in": "r²SCAN+rVV10", "starting_structure": "a measured one from the Crystallography Open Database"}, "ground_state": {"method": "r²SCAN+rVV10", "program": "dft", "energy_above_hull_meV_per_atom": 0, "magnetic_order": "none"}, "run_times": {"this_property": ["r²SCAN+rVV10 single point with band energies, 6 runs (12 atoms, 24 k-points): from 8 s (bands at 28 k-points) to 35 s (bands at 320 k-points) on 16 vCPUs (AMD EPYC), summing to 2.3 min.", "BoltzTraP2, band interpolation and Boltzmann transport (12 atoms, 8 bands, 679 irreducible k-points): 13 s on 4 vCPUs (AMD EPYC).", "Together these used 38 vCPU-minutes."]}}